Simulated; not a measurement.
{"formula": "ZrVRh6", "space_group": "P4/mmm", "property": "electric field gradients and quadrupole couplings", "method": {"name": "r²SCAN", "program": "dft", "known_error": "In our tests on 74 crystals, 83 quadrupole couplings of various elements lay typically 10% from the measured ones, and within 25% four times in five, though small ones can be far off."}, "notes": ["The gradients are for atoms at rest. Vzz is the tensor's principal value of largest size. A coupling is the size of eQVzz/h, for the isotope's tabulated quadrupole moment Q (Stone, IAEA, INDC(NDS)-0833, 2021). A site's number counts its element's sites in the structure's order."], "caution": "Some of these results are doubtful; see the notes after them.", "structure": {"cell": {"a": 3.852, "c": 7.715}, "sites": [["Zr", "1a", 0, 0, 0], ["V", "1b", 0, 0, 0.5], ["Rh", "1c", 0.5, 0.5, 0], ["Rh", "1d", 0.5, 0.5, 0.5], ["Rh", "4i", 0, 0.5, 0.2651]], "relaxed_in": "r²SCAN", "starting_structure": "a calculated one from the Alexandria database"}, "values": {"sites": {"Zr": {"Vzz_1e21_V_per_m2": 0.35, "asymmetry": 0.0, "isotope": "91Zr", "quadrupole_coupling_size_MHz": 1.5, "highest_NQR_line_MHz": 0.449}, "V": {"Vzz_1e21_V_per_m2": -0.31, "asymmetry": 0.0, "Vzz_axis": "along c", "isotope": "51V", "quadrupole_coupling_size_MHz": 0.393, "highest_NQR_line_MHz": 0.084}, "Rh1": {"Vzz_1e21_V_per_m2": -5.78, "asymmetry": 0.0}, "Rh2": {"Vzz_1e21_V_per_m2": -2.29, "asymmetry": 0.0}, "Rh3": {"Vzz_1e21_V_per_m2": -3.41, "asymmetry": 0.06}}}, "ground_state": {"method": "r²SCAN", "program": "dft", "energy_above_hull_meV_per_atom": 3, "magnetic_order": "none"}, "notes_on_the_results": {"notes": ["By Löwdin's projections, V's d orbitals hold 3.77 electrons, and dxy + dx²−y² − (dxz + dyz)/2 − dz² is 0.00, with z along the axis of Vzz. These counts move charge from anions to cations, so they compare only between sites with like neighbours, and to about 0.03 electron. A positive imbalance makes Vzz more positive, but uneven p orbitals, which aren't counted, often outweigh it.", "At Zr, Rh1, Rh2 and Rh3, a coarser mesh of k-points may change the gradient by up to a quarter, or by 0.04 × 10²¹ V/m² where it is small."]}, "run_times": {"this_property": ["r²SCAN single point with electric field gradients (8 atoms, 3,388 k-points): 19 s on 16 vCPUs (AMD EPYC).", "r²SCAN single point with electric field gradients (8 atoms, 1,620 k-points): 28 s on 4 vCPUs (AMD EPYC).", "r²SCAN single point (8 atoms, 810 k-points): 24 s on 4 vCPUs (AMD EPYC).", "Together these used 8.5 vCPU-minutes."]}}